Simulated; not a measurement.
{"formula": "Mg2Al4Si5O18", "space_group": "Cccm", "property": "point defect", "of": {"defect": "Be on Al's site", "site": ["Al", "8k", 0.25, 0.25, 0.25]}, "method": {"name": "HSE06 supercell at one k-point, with the atoms held where r²SCAN left them after a search in PBEsol, and corrected for its size", "program": "VASP 6.6.1, with our DFT code for the band gap and the permittivities, and pydefect 0.10.1 for the correction", "known_error": "Only two deep acceptors' levels were checked, which were 0.06 and 0.13 eV deeper than measured; it binds localised holes less deeply than our study in r²SCAN, by up to 2 eV in the widest gaps."}, "notes": ["Only the nearest neighbours are listed, so longer bonds may be left out.", "The remaining notes are on the crystal's structure and ground state.", "The gap in r²SCAN is typically 20 to 30% too narrow, by our tests."], "caution": "Some of these results are doubtful; see the notes after them.", "structure": {"cell": {"a": 9.721, "b": 17.09, "c": 9.37}, "sites": [["Mg", "8h", 0, 0.1624, 0.25], ["Al", "8k", 0.25, 0.25, 0.25], ["Al", "8l", 0.1916, 0.0508, 0], ["Si", "4a", 0, 0, 0.25], ["Si", "8l", 0.0781, 0.3071, 0], ["Si", "8l", 0.2381, 0.6355, 0], ["O", "8l", 0.0797, 0.6648, 0], ["O", "8l", 0.1851, 0.3774, 0], ["O", "8l", 0.2499, 0.5435, 0], ["O", "16m", 0.0836, 0.0625, 0.1511], ["O", "16m", 0.1028, 0.2524, 0.1413], ["O", "16m", 0.189, 0.1737, 0.3584]], "relaxed_in": "r²SCAN", "starting_structure": "a calculated one from the Materials Project"}, "values": {"host_band_gap_eV": 6.72, "stable_charges": [0, -1], "further_charges_may_be_stable": true, "transition_levels": [{"charges": "0/-1", "above_valence_band_eV": 1.1, "below_conduction_band_eV": 5.62}]}, "ground_state": {"method": "r²SCAN", "program": "our DFT code", "energy_above_hull_meV_per_atom": 0, "magnetic_order": "none"}, "notes_on_the_results": {"notes": ["Charges from +1 to −1 were calculated, in a supercell of 116 atoms whose images lie 9.7 Å apart. There, at one mean-value k-point, away from Γ, VASP relaxed eight defect structures with PBEsol, and then, with r²SCAN, the best at each charge that the defect held. A relaxation stops, often at its first step in the second functional, once it is predicted to gain under 4 meV more in the first or 8 meV in the second, and that gain is counted. One that runs out of steps may have up to 50 meV left. The size correction (after Kumagai and Oba) uses a static permittivity of 4.4 to 5.0 by axis. Of two sites it is on the one that is lowest at a charge of −1, by 0.79 eV in PBEsol. Its other charges were started only there, and on another site its levels may differ.", "VASP then ran HSE06 on two of the defect's structures and on the perfect cell, with the atoms held. Those are the states that were stable in r²SCAN or might become so, and the hybrid hasn't tested any other charge. The valence-band top is the perfect cell's highest level, moved by r²SCAN's step from its k-point to the true top, and the gap of 6.7 eV is HSE06's by our DFT code.", "As the Fermi level rises through the gap, the defect's charge goes from 0 to −1. (0/−1) lies 1.10 eV above the valence-band top and 5.62 eV below the conduction-band bottom. No positive state was found to be stable in the gap (but no starting structure put a second hole into the first one's distortion).", "Counting from the valence-band top, the study from r²SCAN's energies, in the same gap, has (0/−1) at 2.25 eV. That study's energy at a charge of 0 isn't plain r²SCAN's, whose self-interaction tends to spread a carrier. The trapped hole's energy is taken from its orbital, as calculated in the same structure without that carrier.", "At a charge of −1, it has 4 O at 1.64 Å, where Al had 4 O at 1.76 Å. At a charge of 0, with one unpaired electron and 67% of the atoms' spin on one O, it has 4 O at 1.58 to 1.84 Å, where Al had 4 O at 1.76 Å.", "With self-interaction taken out, the study in r²SCAN traps a hole 2.25 eV from the valence-band top, at a charge of 0. Methods can differ by half an eV or more on such a carrier, even on one structure.", "HSE06 often makes so wide a gap too narrow, by a few tenths of an eV or, in the widest, by over 2 eV, so levels may lie further from one edge or both than is given, and one just inside the true gap may be missed.", "The remaining notes are on the crystal's structure and ground state.", "Learned potentials relaxed some other structures of this formula and put them higher, and DFT didn't calculate them, so one may still be lower."]}, "run_times": {"this_property": ["Our DFT code, r²SCAN single point (58 atoms, 16 k-points): 33 s on 4 vCPUs (AMD EPYC).", "Our DFT code, HSE06 single point with band energies (58 atoms, 8 k-points, bands at 1 k-point): 2.2 min on 32 vCPUs (AMD EPYC).", "Our DFT code, r²SCAN single point with band energies (58 atoms, 3×3×3 k-mesh, bands at 4 k-points): 15 s on 16 vCPUs (AMD EPYC).", "Our DFT code, r²SCAN DFPT Γ-point phonons, permittivity and Born charges with their ground state (58 atoms, 16 k-points, further k-points of its own for the field's response): 4.8 min on 16 vCPUs (AMD EPYC).", "pydefect, finite-size charge corrections, 16 runs: 2 to 6 s each on 4 vCPUs, summing to 47 s.", "Its runs, timed or not, include those on the perfect crystal, and the semilocal search for the defect's structures."]}}